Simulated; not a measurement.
{"formula": "RbAgZrSeS2", "space_group": "P2_1/m", "property": "effective masses", "method": {"name": "r²SCAN+rVV10 without spin–orbit coupling or phonons, as the bare bands' conductivity masses, averaged over each edge's carriers at 300 K", "program": "The DFT code and BoltzTraP2 26.3.1"}, "notes": ["A carrier's mass is the harmonic mean over directions.", "The distance to the next band is the least at one k-point, among the states within 0.1 eV of the edge.", "Coordinates of k are in the reciprocal axes of the conventional cell.", "The remaining notes are on the crystal's structure and ground state.", "r²SCAN+rVV10 puts Cu's and Ag's filled d levels too high, so such a compound's gap is typically 0.6 to 1.1 eV too narrow, and can close."], "caution": "Some of these results are doubtful; see the notes after them.", "structure": {"cell": {"a": 8.431, "b": 3.875, "c": 9.784, "beta": 110.69}, "sites": [["Rb", "2e", 0.235, 0.25, 0.2583], ["Ag", "2e", 0.0718, 0.25, 0.6066], ["Zr", "2e", 0.6836, 0.25, 0.1522], ["Se", "2e", 0.7297, 0.25, 0.4353], ["S", "2e", 0.1223, 0.25, 0.8734], ["S", "2e", 0.5347, 0.25, 0.8693]], "relaxed_in": "r²SCAN+rVV10", "starting_structure": "a calculated one from the Open Quantum Materials Database"}, "values": {"electron_mass_mₑ": 0.93, "electron_masses_by_direction_mₑ": {"along b": 0.43, "at 4° from the normal to the bc plane": 1.5, "at 4° from c": 4.1}, "electron_density_of_states_mass_mₑ": 1.2, "effective_density_of_conduction_states_at_300_K_per_cm3": 3.4e+19, "conduction_bottom_at": "zone-boundary point k = (0, 0, 0.5)", "distance_to_the_next_conduction_band_eV": 0.18, "hole_mass_mₑ": 0.77, "hole_masses_by_direction_mₑ": {"along b": 0.34, "along [101]": 1.1, "at 8° from [10−1]": 17}, "hole_density_of_states_mass_mₑ": 1.4, "effective_density_of_valence_states_at_300_K_per_cm3": 4.2e+19, "valence_top_at": "Γ", "distance_to_the_next_valence_band_eV": 0.58}, "ground_state": {"method": "r²SCAN+rVV10", "program": "dft", "energy_above_hull_meV_per_atom": 0, "magnetic_order": "none"}, "notes_on_the_results": {"notes": ["The gap of these bands, 0.60 eV, is well under HSE06's with spin–orbit coupling, 1.08, so their edges may be other states than the real ones, or have other shapes."], "on_the_method": {"known_error": "These bands' gap is far from HSE06's, which our tests don't cover, and a light band's mass can then be off by a factor of two or more."}}, "run_times": {"this_property": ["r²SCAN+rVV10 single point with band energies, 6 runs (12 atoms, 72 k-points): from 11 s (bands at 233 k-points) to 28 s (bands at 320 k-points) on 16 vCPUs, summing to 1.7 min.", "BoltzTraP2, band interpolation and Boltzmann transport (12 atoms, 3 bands, 656 irreducible k-points): 22 s on 4 vCPUs (Intel Xeon).", "Together these used 29 vCPU-minutes."]}}